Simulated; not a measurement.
{"material": "Na(110) on TaC(110) (rock salt structure)", "family": "metal films on conducting carbides and nitrides", "design": {"metal": "Na(110)", "substrate": "TaC(110)"}, "interface": "Na(110) on TaC(110) (rock salt structure)", "metal_structure": "bcc", "model": "A clean film on a clean face, at 0 K. It is strained to a common cell with at least six of its atoms to a layer, and never to a smaller one or a multiple of that, even where the two lattices match, so it usually meets the face at many different sites. The work of adhesion is the work to part them, or twice the metal's surface energy if that is less. The contact angle follows from it by the Young–Dupré equation.", "method": "r²SCAN+rVV10 with PAW at 450 eV, in the DFT code. The learned potential PET-MAD searched for the face's reconstruction and the film's placing, and DFT relaxed the lowest that it found, with the ceramic's lower half held and the film's outer layers rigid. There is no dipole correction. Each material's crystal and surface energy, and an insulator's band edges, were calculated once beforehand, and aren't among this design's timed runs.", "check_against_measurements": {"summary": "The work of adhesion was compared with published wetting, mostly read at second hand (Samsonov 1980, Xiao 1996, Nicholas 1998, Frage 2002, and others). Nearly all is of liquid drops, whose works were divided by 0.78, the median ratio of the liquids' measured tensions to the calculated surface energies. Only six pairs on these crystals were scored, too few for a verdict. Changes between Ag, Cu, Co and Ni on TiN were 0.89 J/m² off, against 1.68 for predicting none. The one change of substrate was 2.7 J/m² off, against a single doubtful angle for Co on ZrN, so the least change is supported only for a change of metal. On TiN and TiC, Ag, Cu, Co and Sn came out 0.5 to 1.2 J/m² too high. Pairs that reacted in the laboratory or were disputed were left out, though some are allowed here, such as Co on TiC. The angle was not scored, and the height is unchecked. Those six are all on the rock salt structure. Two that were found later, Cu on Mo₂C and Ag on Ti₂SnC, were missed by 0.1 and 0.2 J/m². The second was calculated to wet fully, so its value is just twice silver's surface energy. The other structures are unchecked, as are films of Sb, Bi and compounds.", "properties": {"work of adhesion": {"bar": "missed, with an error in a change of 1.30 J/m² where at most 0.45 was allowed, on 4 independent changes where 8 were needed", "least_change_taken_as_resolved": "1.5 J/m²"}}}, "caution": "Some of these results are doubtful; see the notes after them.", "work_of_adhesion_J_per_m2": 0.53, "work_to_part_J_per_m2": 1.92, "work_to_part_before_sides_relax_J_per_m2": 2.19, "work_to_part_by_PET_MAD_J_per_m2": 1.72, "given_back_as_sides_relax_J_per_m2": {"film": 0.24, "ceramic": 0.03}, "contact_angle_degrees": 0, "metal_surface_energy_J_per_m2": 0.26, "ceramic_surface_energy_mean_of_both_faces_J_per_m2": 3.75, "first_layer_above_highest_ceramic_atom_angstrom": 2.03, "first_layer_to_nearest_ceramic_atom": {"Na–C": {"least_angstrom": 2.48, "mean_angstrom": 2.66, "film_atoms": 9, "film_atoms_near_the_least": 8, "near_means_within_angstrom": 0.35}, "Na–Ta": {"least_angstrom": 3.17, "mean_angstrom": 3.38, "film_atoms": 9, "film_atoms_near_the_least": 9, "near_means_within_angstrom": 0.35}}, "in_the_top_angstrom_of_a_cell_of_the_bare_face": "1 C and 1 Ta", "area_angstrom2": 112.2, "film_principal_strains": [-0.0023, -0.0023], "angle_as_laid_between_film_shortest_in_plane_bond_and_face_shortest_repeat_degrees": 15.8, "k_mesh": [3, 3, 1], "structure_relaxed_by_PET_MAD": {"cell_angstrom": [[6.299, 8.909, 0.0], [-6.299, 8.909, 0.0], [0.0, 0.0, 30.265]], "elements": ["C", "C", "C", "C", "C", "C", "C", "C", "Ta", "Ta", "Ta", "Ta", "Ta", "Ta", "Ta", "Ta", "C", "C", "C", "C", "C", "C", "C", "C", "Ta", "Ta", "Ta", "Ta", "Ta", "Ta", "Ta", "Ta", "C", "C", "C", "C", "C", "C", "C", "C", "Ta", "Ta", "Ta", "Ta", "Ta", "Ta", "Ta", "Ta", "C", "C", "C", "C", "C", "C", "C", "C", "Ta", "Ta", "Ta", "Ta", "Ta", "Ta", "Ta", "Ta", "C", "C", "C", "C", "C", "C", "C", "C", "Ta", "Ta", "Ta", "Ta", "Ta", "Ta", "Ta", "Ta", "C", "C", "C", "C", "C", "C", "C", "C", "Ta", "Ta", "Ta", "Ta", "Ta", "Ta", "Ta", "Ta", "Na", "Na", "Na", "Na", "Na", "Na", "Na", "Na", "Na", "Na", "Na", "Na", "Na", "Na", "Na", "Na", "Na", "Na", "Na", "Na", "Na", "Na", "Na", "Na", "Na", "Na", "Na", "Na", "Na", "Na", "Na", "Na", "Na", "Na", "Na", "Na"], "positions_angstrom": [[-3.149, 6.683, 5.5], [-3.149, 11.137, 5.5], [0.0, 2.229, 5.5], [0.0, 6.683, 5.5], [0.0, 11.137, 5.5], [0.0, 15.592, 5.5], [3.15, 6.683, 5.5], [3.15, 11.137, 5.5], [-3.149, 4.456, 5.688], [-3.149, 8.911, 5.688], [0.0, 0.002, 5.688], [0.0, 4.456, 5.688], [0.0, 8.911, 5.688], [0.0, 13.365, 5.688], [3.15, 4.456, 5.688], [3.15, 8.911, 5.688], [-1.574, 4.456, 7.068], [-1.574, 8.91, 7.068], [-4.724, 8.91, 7.068], [1.575, 4.456, 7.068], [1.575, 8.91, 7.068], [1.575, 13.364, 7.068], [-1.574, 13.364, 7.068], [4.725, 8.91, 7.068], [-1.574, 6.683, 6.974], [-1.574, 11.138, 6.974], [1.575, 2.229, 6.974], [1.575, 6.683, 6.974], [1.575, 11.138, 6.974], [-4.724, 6.683, 6.974], [4.725, 6.683, 6.974], [-1.574, 2.229, 6.974], [-3.15, 6.681, 8.652], [-3.15, 11.136, 8.652], [0.0, 2.227, 8.652], [0.0, 6.681, 8.652], [0.0, 11.136, 8.652], [0.0, 15.59, 8.652], [3.15, 6.681, 8.652], [3.15, 11.136, 8.652], [-3.15, 4.454, 8.652], [-3.15, 8.908, 8.652], [0.0, 0.0, 8.652], [0.0, 4.454, 8.652], [-0.0, 8.908, 8.652], [0.0, 13.363, 8.652], [3.15, 4.454, 8.652], [3.15, 8.908, 8.652], [-1.58, 4.456, 10.226], [-1.578, 8.908, 10.225], [-4.728, 8.909, 10.228], [1.575, 4.456, 10.225], [1.578, 8.908, 10.226], [1.572, 13.363, 10.229], [-1.574, 13.364, 10.227], [4.725, 8.909, 10.23], [-1.576, 6.682, 10.216], [-1.575, 11.134, 10.212], [1.575, 2.227, 10.213], [1.577, 6.682, 10.217], [1.576, 11.134, 10.215], [-4.726, 6.682, 10.23], [4.727, 6.682, 10.229], [-1.576, 2.227, 10.215], [-3.157, 6.682, 11.848], [-3.15, 11.135, 11.82], [-0.004, 2.233, 11.833], [-0.001, 6.682, 11.835], [0.002, 11.129, 11.833], [-0.001, 15.59, 11.848], [3.155, 6.68, 11.847], [3.148, 11.135, 11.827], [-3.167, 4.462, 11.881], [-3.166, 8.904, 11.877], [-0.006, 0.008, 11.884], [-0.006, 4.461, 11.862], [0.001, 8.903, 11.864], [0.0, 13.355, 11.882], [3.161, 4.459, 11.875], [3.162, 8.902, 11.883], [-1.579, 4.456, 13.401], [-1.577, 8.903, 13.395], [-4.736, 8.916, 13.412], [1.572, 4.455, 13.395], [1.573, 8.902, 13.401], [1.564, 13.349, 13.417], [-1.57, 13.35, 13.411], [4.731, 8.915, 13.418], [-1.577, 6.688, 13.225], [-1.583, 11.118, 13.212], [1.578, 2.253, 13.212], [1.572, 6.681, 13.225], [1.578, 11.118, 13.219], [-4.74, 6.69, 13.249], [4.734, 6.679, 13.248], [-1.585, 2.252, 13.22], [3.149, 22.278, 15.339], [3.149, 17.808, 15.338], [6.296, 17.811, 15.343], [-0.02, 15.612, 16.253], [3.135, 13.48, 15.356], [0.002, 22.302, 15.341], [-0.013, 12.816, 15.357], [0.011, 18.4, 15.366], [3.16, 26.602, 15.36], [3.43, 23.613, 18.79], [1.362, 20.486, 18.608], [4.778, 19.627, 18.579], [-0.85, 17.658, 19.028], [2.696, 16.507, 18.801], [6.205, 15.591, 18.667], [0.67, 13.534, 19.029], [4.196, 12.541, 18.838], [1.926, 9.729, 18.839], [4.056, 21.521, 21.788], [1.957, 18.552, 21.788], [5.456, 17.562, 21.788], [-0.143, 15.582, 21.788], [3.357, 14.592, 21.788], [0.557, 22.511, 21.788], [1.257, 11.623, 21.788], [-1.543, 19.541, 21.788], [2.657, 25.48, 21.788], [3.357, 23.501, 24.765], [1.257, 20.531, 24.765], [4.756, 19.541, 24.765], [-0.843, 17.562, 24.765], [2.657, 16.572, 24.765], [6.156, 15.582, 24.765], [0.557, 13.602, 24.765], [4.056, 12.612, 24.765], [1.957, 9.643, 24.765]]}, "structure_relaxed_by_DFT": {"cell_angstrom": [[6.299, 8.909, 0.0], [-6.299, 8.909, 0.0], [0.0, 0.0, 30.265]], "elements": ["C", "C", "C", "C", "C", "C", "C", "C", "Ta", "Ta", "Ta", "Ta", "Ta", "Ta", "Ta", "Ta", "C", "C", "C", "C", "C", "C", "C", "C", "Ta", "Ta", "Ta", "Ta", "Ta", "Ta", "Ta", "Ta", "C", "C", "C", "C", "C", "C", "C", "C", "Ta", "Ta", "Ta", "Ta", "Ta", "Ta", "Ta", "Ta", "C", "C", "C", "C", "C", "C", "C", "C", "Ta", "Ta", "Ta", "Ta", "Ta", "Ta", "Ta", "Ta", "C", "C", "C", "C", "C", "C", "C", "C", "Ta", "Ta", "Ta", "Ta", "Ta", "Ta", "Ta", "Ta", "C", "C", "C", "C", "C", "C", "C", "C", "Ta", "Ta", "Ta", "Ta", "Ta", "Ta", "Ta", "Ta", "Na", "Na", "Na", "Na", "Na", "Na", "Na", "Na", "Na", "Na", "Na", "Na", "Na", "Na", "Na", "Na", "Na", "Na", "Na", "Na", "Na", "Na", "Na", "Na", "Na", "Na", "Na", "Na", "Na", "Na", "Na", "Na", "Na", "Na", "Na", "Na"], "positions_angstrom": [[-3.149, 6.683, 5.5], [-3.149, 11.137, 5.5], [0.0, 2.229, 5.5], [0.0, 6.683, 5.5], [0.0, 11.137, 5.5], [0.0, 15.592, 5.5], [3.15, 6.683, 5.5], [3.15, 11.137, 5.5], [-3.149, 4.456, 5.688], [-3.149, 8.911, 5.688], [0.0, 0.002, 5.688], [0.0, 4.456, 5.688], [0.0, 8.911, 5.688], [0.0, 13.365, 5.688], [3.15, 4.456, 5.688], [3.15, 8.911, 5.688], [-1.574, 4.456, 7.068], [-1.574, 8.91, 7.068], [-4.724, 8.91, 7.068], [1.575, 4.456, 7.068], [1.575, 8.91, 7.068], [1.575, 13.364, 7.068], [-1.574, 13.364, 7.068], [4.725, 8.91, 7.068], [-1.574, 6.683, 6.974], [-1.574, 11.138, 6.974], [1.575, 2.229, 6.974], [1.575, 6.683, 6.974], [1.575, 11.138, 6.974], [-4.724, 6.683, 6.974], [4.725, 6.683, 6.974], [-1.574, 2.229, 6.974], [-3.15, 6.681, 8.652], [-3.15, 11.136, 8.652], [0.0, 2.227, 8.652], [0.0, 6.681, 8.652], [0.0, 11.136, 8.652], [0.0, 15.59, 8.652], [3.15, 6.681, 8.652], [3.15, 11.136, 8.652], [-3.15, 4.454, 8.652], [-3.15, 8.908, 8.652], [0.0, 0.0, 8.652], [0.0, 4.454, 8.652], [0.0, 8.908, 8.652], [0.0, 13.363, 8.652], [3.15, 4.454, 8.652], [3.15, 8.908, 8.652], [-1.577, 4.453, 10.234], [-1.577, 8.906, 10.233], [-4.726, 8.906, 10.235], [1.576, 4.453, 10.233], [1.577, 8.906, 10.234], [1.574, 13.362, 10.235], [-1.574, 13.362, 10.235], [4.725, 8.906, 10.236], [-1.574, 6.679, 10.264], [-1.575, 11.133, 10.259], [1.576, 2.225, 10.259], [1.575, 6.679, 10.264], [1.575, 11.133, 10.26], [-4.724, 6.679, 10.27], [4.725, 6.68, 10.27], [-1.575, 2.225, 10.26], [-3.155, 6.68, 11.833], [-3.15, 11.134, 11.809], [-0.001, 2.23, 11.82], [-0.0, 6.68, 11.824], [0.0, 11.13, 11.82], [-0.0, 15.588, 11.832], [3.154, 6.68, 11.832], [3.15, 11.134, 11.81], [-3.157, 4.46, 11.878], [-3.157, 8.902, 11.877], [-0.001, 0.004, 11.88], [-0.001, 4.459, 11.87], [0.001, 8.901, 11.87], [0.0, 13.357, 11.88], [3.156, 4.458, 11.877], [3.156, 8.901, 11.879], [-1.579, 4.455, 13.426], [-1.577, 8.904, 13.422], [-4.73, 8.918, 13.431], [1.576, 4.455, 13.422], [1.578, 8.904, 13.426], [1.57, 13.349, 13.433], [-1.57, 13.35, 13.432], [4.729, 8.918, 13.435], [-1.574, 6.681, 13.234], [-1.582, 11.12, 13.221], [1.582, 2.24, 13.221], [1.574, 6.679, 13.234], [1.583, 11.12, 13.222], [-4.738, 6.682, 13.254], [4.736, 6.678, 13.254], [-1.584, 2.24, 13.222], [3.153, 22.257, 15.344], [3.145, 17.815, 15.344], [6.297, 17.813, 15.336], [-0.05, 15.587, 16.412], [3.134, 13.418, 15.358], [-0.001, 22.274, 15.338], [0.001, 12.864, 15.343], [0.007, 18.308, 15.343], [3.161, 26.682, 15.362], [3.416, 23.639, 18.682], [1.364, 20.458, 18.438], [4.77, 19.661, 18.407], [-0.85, 17.709, 18.986], [2.701, 16.493, 18.707], [6.199, 15.595, 18.429], [0.663, 13.5, 19.003], [4.192, 12.524, 18.72], [1.921, 9.756, 18.728], [4.06, 21.52, 21.722], [1.96, 18.55, 21.722], [5.459, 17.56, 21.722], [-0.14, 15.581, 21.722], [3.36, 14.591, 21.722], [0.56, 22.51, 21.722], [1.26, 11.621, 21.722], [-1.54, 19.54, 21.722], [2.66, 25.479, 21.722], [3.36, 23.499, 24.698], [1.26, 20.53, 24.698], [4.76, 19.54, 24.698], [-0.84, 17.56, 24.698], [2.66, 16.571, 24.698], [6.159, 15.581, 24.698], [0.56, 13.601, 24.698], [4.06, 12.611, 24.698], [1.96, 9.642, 24.698]]}, "work_of_adhesion_is_capped": "The calculated work to part is larger than the metal's own work of cohesion, so the work of adhesion is the latter. The work to part is the interface's, and a margin of under about 0.1 J/m² doesn't settle which would break first.", "notes_on_the_results": {"warnings": ["The first layer's atoms have moved sideways against one another by 1.3 Å in rms, so that layer has turned or rearranged under the rest of the film, and the results are for that structure. In PET-MAD this placing takes 1.72 J/m² to part, against a median of 1.71 for all 16."]}, "run_times": ["search of a film's placings with PET-MAD (132 atoms): 130 s on 16 vCPUs (AMD EPYC).", "r²SCAN+rVV10 relaxation of a slab, 5 runs (36 to 132 atoms): 57 to 684 s each on 16 vCPUs (AMD EPYC, Intel Xeon)."]}